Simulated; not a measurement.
{"formula": "LiMnInF6", "space_group": "P4_2nm", "property": "Bader charges", "method": {"name": "r²SCAN+U (U = 1.7 eV on Mn), with Bader's analysis of the density", "program": "our DFT code", "known_error": "In our tests on over 100 crystals, our DFT code's and VASP's mean charges of an element differed by 0.01 e in the median, and by about 0.3 e at most, in perchlorates, where our DFT code's match a calculation with all the electrons."}, "notes": ["A Bader charge is not an oxidation state: in a salt it's usually smaller, and in an alloy it also counts how the atoms share the space.", "Our own script averages the atoms' charges, and gives any maximum of the density on a bond between two like atoms of a non-metal or metalloid to those atoms.", "The remaining notes are on the crystal's structure and ground state.", "In our tests on five chlorides and bromides, the gap in r²SCAN with a U was up to 1.5 eV too narrow. We have tested no fluoride, whose gap may be several eV too narrow.", "r²SCAN+U can choose the wrong magnetic order, or give one to a crystal that really has none."], "caution": "The crystal's structure or ground state is in some doubt; see the notes after the results.", "values": {"mean_charges_e": {"Li": 0.93, "Mn": 1.66, "In": 2.2, "F": -0.8}, "mean_basin_volumes_Å3": {"Li": 3.1, "Mn": 10.0, "In": 11.2, "F": 14.7}}, "structure": {"cell": {"a": 4.831, "c": 9.667}, "sites": [["Li", "2a", 0, 0, 0], ["Mn", "2a", 0, 0, 0.3313], ["In", "2a", 0, 0, 0.6652], ["F", "4c", 0.1932, 0.1932, 0.832], ["F", "4c", 0.1957, 0.1957, 0.1616], ["F", "4c", 0.2001, 0.2001, 0.5018]], "relaxed_in": "r²SCAN+U (U = 1.7 eV on Mn)", "starting_structure": "a calculated one from the Alexandria database"}, "ground_state": {"method": "r²SCAN+U", "program": "our DFT code", "energy_above_hull_meV_per_atom": 16, "magnetic_order": "ferromagnetic", "kind_of_order_is_decided_in_this_method": false}, "notes_on_the_results": {"notes": ["The remaining notes are on the crystal's structure and ground state.", "The crystal lies 16 meV per atom above another structure of this formula, one from OQMD in space group P321.", "The magnetic order is undecided, since the lowest states are too close to rank with confidence.", "The gap depends on the order: in r²SCAN+U and on the same k-points, another state, with opposed spins and no net moment, has a gap that is 0.25 eV wider."]}, "run_times": {"this_property": ["Our DFT code, r²SCAN+U single point with Bader charges (18 atoms, 192 k-points, spin-polarised): 21 s on 16 vCPUs (AMD EPYC)."]}}